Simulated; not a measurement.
{"formula": "BaGe2As2", "space_group": "P4_2mc", "property": "point defect", "of": {"defect": "As vacancy"}, "method": {"name": "DD-RSH-CAM supercell at one k-point, with the atoms held where r²SCAN+rVV10 left them after a search in PBEsol, and corrected for its size", "program": "VASP 6.6.1, with our DFT code for the band gap and the permittivities, and pydefect 0.10.1 for the correction", "known_error": "Seven anion vacancies' levels were 0.2 eV from measured ones on average."}, "notes": ["Charges from +3 to −1 were calculated, in a supercell of 60 atoms whose images lie 11.1 Å apart. There, at one mean-value k-point, away from Γ, VASP relaxed 14 defect structures with PBEsol, and then, with r²SCAN+rVV10, the best at each charge that the defect held. A relaxation stops, often at its first step in the second functional, once it is predicted to gain under 4 meV more in the first or 8 meV in the second, and that gain is counted. One that runs out of steps may have up to 50 meV left. The size correction (after Kumagai and Oba) uses a static permittivity of 17 to 21 by axis."], "caution": "Some of these results are doubtful; see the notes after them.", "structure": {"cell": {"a": 7.815, "c": 8.663}, "sites": [["Ba", "2a", 0, 0, 0], ["Ba", "2c", 0, 0.5, 0.023], ["Ge", "4e", 0.1633, 0.5, 0.6076], ["Ge", "4e", 0.3346, 0.5, 0.3673], ["As", "8f", 0.2307, 0.2457, 0.7555]], "relaxed_in": "r²SCAN+rVV10", "starting_structure": "a measured one from the Crystallography Open Database"}, "values": {"host_band_gap_eV": 0.65, "stable_charges": [1, 0, -1], "transition_levels": [{"charges": "+1/0", "above_valence_band_eV": 0.13, "below_conduction_band_eV": 0.51}, {"charges": "0/-1", "above_valence_band_eV": 0.28, "below_conduction_band_eV": 0.37}]}, "ground_state": {"method": "r²SCAN+rVV10", "program": "our DFT code", "energy_above_hull_meV_per_atom": 0, "magnetic_order": "none"}, "notes_on_the_results": {"notes": ["VASP then ran DD-RSH-CAM on three of the defect's structures and on the perfect cell, with the atoms held. Those are the states that were stable in r²SCAN or might become so, and the hybrid hasn't tested any other charge. The valence-band top is the perfect cell's highest level, moved by r²SCAN's step from its k-point to the true top, and the gap of 0.6 eV is DD-RSH-CAM's by our DFT code. DD-RSH-CAM's share of exact exchange falls from 100% at short range to 8% at long range, which is the inverse of the crystal's electronic permittivity, and is half way between at 0.4 Å.", "As the Fermi level rises through the gap, the defect's charge goes from +1 to 0, then −1. (+1/0) lies 0.13 eV above the valence-band top and 0.51 eV below the conduction-band bottom. (0/−1) lies 0.28 eV above the valence-band top and 0.37 eV below the conduction-band bottom.", "Counting from the valence-band top, the study from r²SCAN+rVV10's energies, in HSE06's gap of 0.7 eV, has (+1/0) at 0.05 eV; (0/−1) at 0.20 eV. That puts (+1/0) 0.65 eV and (0/−1) 0.50 eV below HSE06's conduction-band bottom.", "At a charge of +1, its 2 nearest Ge (at first 2.42 Å away) move about 0.3 Å inwards. At a charge of 0, with one unpaired electron and 43% of the atoms' spin on three Ge, its 2 nearest Ge (at first 2.42 Å away) move about 0.35 Å inwards. At a charge of −1, its 2 nearest Ge (at first 2.42 Å away) move by 0.3 to 0.5 Å inwards.", "The charge 0 is stable by only 0.08 eV, which is within this method's error, so it may not be stable at all.", "The remaining notes are on the crystal's structure and ground state.", "In r²SCAN+rVV10, a gap as narrow as this crystal's is often half the real one, or less."]}, "run_times": {"this_property": ["Our DFT code, r²SCAN DFPT permittivity and Born charges with their ground state (20 atoms, 5×5×5 k-mesh, further k-points of its own for the field's response): 3.7 min on 16 vCPUs (AMD EPYC).", "Our DFT code, RPA@r²SCAN dielectric matrix at one q-point with its ground state (20 atoms, 1 k-point, 2,207 empty bands, 100 eV screening cutoff): 59 s on 16 vCPUs (AMD EPYC).", "Our DFT code, DD-RSH-CAM single point (20 atoms, 32 k-points): 2.8 min on 32 vCPUs (Intel Xeon).", "Our DFT code, DD-RSH-CAM's screened stand-in single point with band energies (20 atoms, 32 k-points, bands at 1 k-point): 3.0 min on 32 vCPUs (AMD EPYC).", "Our DFT code, r²SCAN single point, 2 runs (20 atoms): 18 s (3×3×3 k-mesh) and 43 s (5×5×5 k-mesh) on 4 vCPUs (AMD EPYC).", "Our DFT code, r²SCAN single point with band energies, 2 runs (20 atoms, 48 k-points): 18 s (bands at 16 k-points) and 30 s (bands at 46 k-points) on 16 vCPUs (AMD EPYC).", "Our DFT code, r²SCAN single point with band energies (20 atoms, 32 k-points, bands at 4 k-points): 26 s on 4 vCPUs (AMD EPYC).", "Our DFT code, HSE06 single point with band energies (20 atoms, 32 k-points, bands at 1 k-point): 2.2 min on 32 vCPUs (AMD EPYC).", "Our DFT code, r²SCAN DFPT Γ-point phonons, permittivity and Born charges with their ground state (20 atoms, 5×5×5 k-mesh, further k-points of its own for the field's response): 7.5 min on 16 vCPUs (AMD EPYC).", "pydefect, finite-size charge corrections, 15 runs: 2 to 3 s each on 4 vCPUs, summing to 35 s.", "Its runs, timed or not, include those on the perfect crystal, and the semilocal search for the defect's structures."]}}